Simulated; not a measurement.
{"formula": "Y2Ir2Cu", "space_group": "Immm", "property": "optical response and colour of a metal", "method": {"name": "r²SCAN", "program": "dft", "known_error": "In our tests on 21 metals, its reflectance near 633 nm missed the measured one by 4 percentage points in the median, but by 19 to 28 in copper, TiN and AuAl₂, and in an earlier test by 38 in VN."}, "notes": ["The spectrum is that of independent particles, without local fields or spin–orbit coupling. The free electrons' damping isn't calculated, but taken as 0.1 eV. The transitions between bands are smeared by 0.1 eV, and their lifetimes, which would smooth peaks and dips, are left out.", "A reflectance is a flat surface's at normal incidence, and the colour is that of its mirror reflection in daylight. They and ε are means over polarisations. The film is free-standing and has that mean ε, and the sunlight is AM1.5G. The sphere is far smaller than the wavelength, and a value for a range is a mean over photon energy. The dip is the lowest clear local minimum from 390 to 750 nm, and its place is only rough.", "r²SCAN puts the filled d bands of Cu too high, so any transitions from them begin too low, in a true metal by some tenths of an eV.", "The lowest plasmon is taken as the first energy at which ε₁ rises through zero with an ε₂ under 2, or under 5 if that zero is sharp. The strongest peak of energy loss can lie far higher. Over 8 eV ε₁ often grazes zero, so the plasmon can be many eV wide, and another zero could have counted. Its energy hasn't been tested against measurement."], "values": {"unscreened_plasma_energy_of_free_electrons_eV": 3.96, "least_unscreened_plasma_energy_over_polarisations_eV": 3.77, "polarisation_of_plasmon_and_onset": "along b", "lowest_plasmon_eV": 13.15, "interband_onset_eV": null, "reflectance_percent": {"450 nm": 49, "550 nm": 46, "633 nm": 48, "650 nm": 49}, "permittivity_at_633_nm": {"ε1": 1.5, "ε2": 17}, "dip_in_reflectance": {"wavelength_nm": 570, "reflectance_percent": 45}, "interband_ε2": {"0.5 eV": 51, "0.75 eV": 47, "1 eV": 29, "1.25 eV": 22, "1.5 eV": 18, "2 eV": 16, "3 eV": 15, "5 eV": 8.3}, "colour_CIELAB": {"L*": 74, "a*": 1, "b*": -2, "C*": 3}, "sunlight_absorbed_by_an_opaque_piece_percent": 46, "daylight_through_a_10_nm_film_percent": 29, "width_of_hyperbolic_range_eV": 0.0, "absorption_of_a_small_sphere_in_water_um2_per_um3": {"400 to 700 nm": 14, "700 to 1350 nm": 6.6}, "mean_interband_ε2_from_800_to_2500_nm": 32}, "structure": {"cell": {"a": 4.189, "b": 5.681, "c": 8.195}, "sites": [["Y", "4i", 0, 0, 0.2944], ["Ir", "4g", 0, 0.2707, 0], ["Cu", "2b", 0, 0.5, 0.5]], "relaxed_in": "r²SCAN", "starting_structure": "a calculated one from the Alexandria database"}, "ground_state": {"method": "r²SCAN", "program": "dft", "energy_above_hull_meV_per_atom": 0, "magnetic_order": "none"}, "notes_on_the_results": {"notes": ["The free electrons' plasma energy is 3.96 eV (3.9 along a, 4.2 along b and 3.8 along c). The plasmon is given for light polarised along b, where the crystal conducts best. That polarisation's ε₁ first rises through zero at 2.05 eV, but with an ε₂ of 16 that is too damped to count as a plasmon. The lowest zero that is sharp, or has little loss, is the plasmon at 13.15 eV.", "Up to 8 eV, the mean ε₂ of the transitions between bands has a local peak of 51 at 0.5 eV. For light polarised along b, the ε₂ of the transitions between bands is already over 1 at 0.3 eV, the lowest energy that is looked at, so no onset is given. A clear window, in which it stays under 1 just above the plasmon, is looked for only where the plasmon lies under 5 eV.", "At 633 nm, by axis, ε is −1.2 + 22i along a, −0.59 + 17i along b and 6.2 + 10i along c. Depending on the polarisation, it reflects 56% along a, 52% along b and 37% along c, a contrast of 19 points.", "The absorption of a small sphere of it in water has no strong, clear peak between 0.5 and 5 eV, but rises to 67 μm² per μm³ by 5 eV. The sphere's plasmon needs ε₁ near −3.5 and a small ε₂.", "From 0.89 eV to 3.83 eV, ε₁ is negative for one polarisation and positive for another, and that is the widest of several such stretches. But to count as hyperbolic it has to be larger in size than ε₂ in both, and no such range is 0.05 eV wide. Within that stretch it comes nearest at 2.56 eV, where ε is −5.3 + 15i along a, 3.7 + 16i along b and 13 + 14i along c."]}, "run_times": {"this_property": ["r²SCAN single point with independent-particle optics (5 atoms, 648 k-points, 324-point k-mesh for the optics, 88 bands, k·p interpolation between the k-points): 54 s on 4 vCPUs (AMD EPYC)."]}}